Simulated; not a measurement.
{"formula": "Ac(OH)3", "space_group": "P6_3/m", "property": "electric field gradients and quadrupole couplings", "method": {"name": "r²SCAN", "program": "dft", "known_error": "In our tests on 74 crystals, 83 quadrupole couplings of various elements lay typically 10% from the measured ones, and within 25% four times in five, though small ones can be far off."}, "notes": ["The gradients are for atoms at rest. Vzz is the tensor's principal value of largest size. A coupling is the size of eQVzz/h, for the isotope's tabulated quadrupole moment Q (Stone, IAEA, INDC(NDS)-0833, 2021).", "We haven't compared a gradient at Ac with measurement, so the known error doesn't cover it.", "Our tests had no ²H. Where water or a CH₃, NH₃ or NH₄ group turns, a measured coupling is an average, and can be far smaller.", "The values leave out spin–orbit coupling.", "The remaining notes are on the crystal's structure and ground state.", "The gap in r²SCAN is typically 20 to 30% too narrow, by our tests."], "structure": {"cell": {"a": 6.736, "c": 4.01}, "sites": [["Ac", "2c", "1/3", "2/3", 0.25], ["O", "6h", 0.3906, 0.0819, 0.25], ["H", "6h", 0.2755, 0.1267, 0.25]], "relaxed_in": "r²SCAN", "starting_structure": "a guess, made by putting other elements into another crystal's structure, and relaxing or resizing it with learned potentials"}, "values": {"sites": {"Ac": {"Vzz_1e21_V_per_m2": -10.6, "asymmetry": 0.0}, "O": {"Vzz_1e21_V_per_m2": 13.5, "asymmetry": 0.03, "Vzz_axis": "at right angles to c (towards a neighbouring H)", "isotope": "17O", "quadrupole_coupling_size_MHz": 8.39, "highest_NQR_line_MHz": 2.52}, "H": {"Vzz_1e21_V_per_m2": 4.61, "asymmetry": 0.01, "isotope": "2H", "quadrupole_coupling_size_MHz": 0.319, "highest_NQR_line_MHz": 0.24}}}, "ground_state": {"method": "r²SCAN", "program": "dft", "energy_above_hull_meV_per_atom": 0, "magnetic_order": "none"}, "notes_on_the_results": {"notes": ["Among the atoms of O, Vzz lies along 3 different directions.", "By Löwdin's projections, O's p orbital along the axis of Vzz holds 1.45 electrons, and the two across it 1.77 each on average. These counts move charge from anions to cations, so they compare only between sites with like neighbours, and to about 0.03 electron. In our tests such counts followed large changes of a gradient, but not always those of about 10%."]}, "run_times": {"this_property": ["r²SCAN single point with electric field gradients (14 atoms, 324 k-points): 9 s on 4 vCPUs (Intel Xeon).", "r²SCAN single point (14 atoms, 324 k-points): 11 s on 4 vCPUs (Intel Xeon).", "Together these used 80 vCPU-seconds."]}}